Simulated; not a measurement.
{"formula": "BaMnGaF7", "space_group": "C2/c", "property": "orbital make-up of the electronic states", "method": {"name": "r²SCAN+U (U = 1.7 eV on Mn), with Löwdin's projections of the states", "program": "our DFT code", "known_error": "In our tests on eleven compounds of Cr to Ni, VASP's U, which acts on other orbitals than our DFT code's, gave the d states 1 to 9 points more of the valence edge, in one made the lowest empty state another band's, and moved the d states' centre up by up to 0.4 eV and the anion's p down by up to 0.6 in the five where those were compared, while another choice of orbitals often changes a share by 10 to 60% of itself."}, "notes": ["Our DFT code projects the states on free atoms' orbitals, made orthogonal by Löwdin's method, and our own script averages over energy, so counts and shares are approximate.", "A shell's centre is the mean energy of the middle 80% of its filled states, over all its element's atoms, and its marks are the means around their 10% and 90% points. Its count includes its share of the bonds, so a formally empty shell has one too.", "What a shell has below the lowest energy that is counted, as in the 2s bands of N, O and F, is left out, so its count can be short.", "Energies are from the valence-band top, and states are counted down to −12 eV, or −17 for Ba 5p and Ga 4s. A shell may have gaps between its marks, so its centre is a mean and needn't be a level. Weight in a distant band can pull a mark far out, and the centre too.", "The U lowers the filled states of the shell that it acts on and raises the empty ones, so these figures depend on its size.", "The shares of the highest filled and the lowest empty state are means over any states that are degenerate with them. Those within 0.3 eV can differ, since a flatter band nearby can outweigh that state.", "The empty d shell of Ba is projected on for the shares, and not for the counts.", "The d shell of Ba is wide enough to take in part of the neighbours' states, so its weight in the filled states can be too high.", "These states are calculated without spin–orbit coupling, which would split Ba 5p.", "The remaining notes are on the crystal's structure and ground state.", "In our tests on five chlorides and bromides, the gap in r²SCAN with a U was up to 1.5 eV too narrow. We have tested no fluoride, whose gap may be several eV too narrow.", "r²SCAN+U can choose the wrong magnetic order, or give one to a crystal that really has none."], "caution": "Some of these results are doubtful; see the notes after them.", "structure": {"cell": {"a": 13.787, "b": 5.285, "c": 14.646, "beta": 91.2}, "sites": [["Ba", "8f", 0.1901, 0.4554, 0.1212], ["Mn", "4a", 0, 0, 0], ["Mn", "4e", 0, 0.9547, 0.25], ["Ga", "8f", 0.1192, 0.4955, 0.8744], ["F", "8f", 0.0059, 0.3892, 0.6586], ["F", "8f", 0.0572, 0.0847, 0.1286], ["F", "8f", 0.0815, 0.3312, 0.4807], ["F", "8f", 0.1201, 0.2209, 0.2976], ["F", "8f", 0.1291, 0.1989, 0.9527], ["F", "8f", 0.1643, 0.2855, 0.7777], ["F", "8f", 0.2483, 0.443, 0.4114]], "relaxed_in": "r²SCAN+U (U = 1.7 eV on Mn)", "starting_structure": "a measured one from the Crystallography Open Database"}, "values": {"filled_shells": {"Ba 5p": {"electrons_per_atom": 5.9, "centre_eV": -11.16, "lower_mark_eV": -11.3, "upper_mark_eV": -10.1}, "Mn 3d": {"electrons_per_atom": 5.1, "centre_eV": -1.95, "lower_mark_eV": -5.0, "upper_mark_eV": -0.4}, "Ga 4s": {"electrons_per_atom": 0.4, "centre_eV": -7.64, "lower_mark_eV": -7.8, "upper_mark_eV": -7.0}, "Ga 4p": {"electrons_per_atom": 0.6, "centre_eV": -5.78, "lower_mark_eV": -6.9, "upper_mark_eV": -4.4}, "F 2p": {"electrons_per_atom": 5.7, "centre_eV": -4.28, "lower_mark_eV": -6.2, "upper_mark_eV": -3.2}}, "shares_within_0.3_eV_of_the_valence_band_top_percent": {"Mn 3d": 70, "F 2p": 27, "the rest": 3}, "shares_within_0.3_eV_of_the_conduction_band_bottom_percent": {"Ga 4s": 19, "F 2p": 7, "Mn 3d": 2, "Ga 4p": 1, "the rest": 70}, "shares_of_the_highest_filled_state_percent": {"Mn 3d": 69, "F 2p": 28, "the rest": 2}, "shares_of_the_lowest_empty_state_percent": {"Ga 4s": 18, "F 2p": 6, "Mn 3d": 1, "the rest": 75}}, "ground_state": {"method": "r²SCAN+U", "program": "our DFT code", "energy_above_hull_meV_per_atom": 0, "magnetic_order": "ferrimagnetic"}, "notes_on_the_results": {"notes": ["The highest energy at which Ba 5p holds most of the states is −11.02 eV, and the next band begins 3.15 eV above that.", "The rest of the states lies in shells that aren't named, such as most elements' outer s, or in no orbital, as between the atoms. At the conduction-band bottom it is so large that the named shells are a poor description. Most metals' empty p shells aren't projected on, so their neighbours' counts and shares take in part of that weight.", "The remaining notes are on the crystal's structure and ground state.", "Its opposed Mn moments are equal, as in an antiferromagnet, and it counts as ferrimagnetic only because no symmetry relates their sites."]}, "run_times": {"this_property": ["Our DFT code, r²SCAN+U single point with density of states, 2 runs (40 atoms, 75 k-points, 484-point k-mesh for the density of states, spin-polarised): 3.8 to 4.5 min each on 16 vCPUs (AMD EPYC).", "Of these, the runs added for the analysis of the shells (methods run: r²SCAN+U) used 61 vCPU-minutes.", "Of these, the runs added for the analysis of the band edges (methods run: r²SCAN+U) used 72 vCPU-minutes.", "A calculation may also rest on runs that weren't added for it."]}}